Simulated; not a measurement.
{"material": "amorphous Ti₀.₈Hf₀.₂O₁.₂₂N₀.₅₂ on GaN", "family": "amorphous insulators on GaN and silicon carbide", "design": {"channel": "GaN", "host": "Ti", "guest": "Hf", "share": 0.2, "nitrogen": 0.3}, "what": "one periodic stack of amorphous Ti₀.₈Hf₀.₂O₁.₂₂N₀.₅₂ and GaN(0001), with two interfaces", "formula": "Ga120Hf8Ti33H18N144O55", "method": "Quenched from the melt with the learned potential PET-MAD, and partly relaxed in r²SCAN with the channel's inner planes held. The barriers use this stack's line-up, HSE06 edges for the channel, and dielectric-dependent PBE0 edges for the vibrating glass. The channel is two mirrored halves, whose backs are capped with hydrogen and face each other across a gap.", "check_against_measurements": {"summary": "Barriers for holes were compared with 18 photoemission values from three groups, mostly of simple oxides on GaN. A change of insulator within one group's values was 0.63 eV off, against 1.03 eV for predicting no change, but among the metal oxides alone it was hardly better than predicting no change. Barriers for electrons failed the same check (1.6 eV off, no better than no change), and oxynitrides, the interface's own dipole and the other properties are unchecked.", "properties": {"barrier for holes": {"bar": "missed, with an error in a change of 0.63 eV, where 0.5 was allowed and predicting no change gives 1.03", "least_change_taken_as_resolved": "0.65 eV"}}, "failed": {"barrier for electrons": "an error in a change of 1.63 eV, against a bar of 0.50 and 1.60 for predicting no change"}}, "known_limit": "Against 12 measured cases on GaN and SiC, ten of this method's conduction edges were within about 0.8 eV, as often high as low. MgO's was about 3 eV too low, and that of an oxide of Al and Ti 1.5 eV too high. So a change in the barrier for electrons between insulators was no better than predicting none.", "caveats": ["By our own rule, a cell is partly crystallised if its cations' strongest Bragg peak is over half a perfect crystal's. Glassy ones have 0.15 to 0.4 of it, and some lie between.", "The hybrid's gaps of these glasses can miss those of real films by about 2 eV either way. Silica's is 9.9 eV against a measured 8.9 (Afanas'ev and Stesmans, 2000), and MgO's barriers on GaN are 2.3 eV for holes and 0.1 for electrons, against a measured 1.2 and 2.8 (Supardan and colleagues, 2019)."], "against_photoemission": "This very pair wasn't compared. In the check's TiO₂ on GaN, the insulator's conduction edge over the channel's valence edge is 0.53 eV above one group's measured value, and the barrier for holes is 0.34 eV above one group's measured value. Nitrogen moves the valence edge, and this design may miss by another amount.", "quench_ps": 13.8, "partly_crystallised": false, "strongest_bragg_peak_of_the_cations": 0.338, "barriers_ev": {"electrons": 0.011, "holes": 0.211}, "r2scan_gap_at_one_k_point_ev": 2.119, "largest_force_left_ev_angstrom": 0.069, "structure_from_learned_potential": {"lattice_angstrom": [[9.567, 5.524, 0.0], [-9.567, 5.524, 0.0], [0.0, 0.0, 43.816]], "sites_fractional": [["Ga", 0.9985, 0.4983, 0.6381], ["Ga", 0.1674, 0.8351, 0.6401], ["Ga", 0.9973, 0.9987, 0.6433], ["Ga", 0.1636, 0.3341, 0.6401], ["Ga", 0.3291, 0.6687, 0.6408], ["Ga", 0.3341, 0.1703, 0.6387], ["Ga", 0.4956, 0.4984, 0.6402], ["Ga", 0.665, 0.8347, 0.6392], ["Ga", 0.5017, 0.0044, 0.6392], ["Ga", 0.6663, 0.3398, 0.6416], ["Ga", 0.8349, 0.6678, 0.6426], ["Ga", 0.8324, 0.1693, 0.6396], ["N", 0.1642, 0.6687, 0.6251], ["N", 0.3328, 0.0013, 0.6253], ["N", 0.1629, 0.1647, 0.6269], ["N", 0.3305, 0.5026, 0.6262], ["N", 0.4979, 0.8349, 0.626], ["N", 0.4998, 0.3351, 0.6246], ["N", 0.6667, 0.6671, 0.6264], ["N", 0.8342, 0.0018, 0.6263], ["N", 0.6673, 0.1723, 0.6256], ["N", 0.8319, 0.5032, 0.6253], ["N", 0.9996, 0.8352, 0.6269], ["N", 0.9977, 0.3311, 0.6241], ["Ga", 0.1664, 0.6671, 0.5808], ["Ga", 0.3332, 1.0, 0.5809], ["Ga", 0.1654, 0.1659, 0.5816], ["Ga", 0.3331, 0.5004, 0.5814], ["Ga", 0.4996, 0.8333, 0.5811], ["Ga", 0.5007, 0.3338, 0.5808], ["Ga", 0.6672, 0.6663, 0.5816], ["Ga", 0.8343, 0.0005, 0.5814], ["Ga", 0.6672, 0.1682, 0.5812], ["Ga", 0.8326, 0.5005, 0.5812], ["Ga", 0.9995, 0.8334, 0.5818], ["Ga", 0.9997, 0.3328, 0.5804], ["N", 0.0, 0.5, 0.5665], ["N", 0.1667, 0.8333, 0.5665], ["N", 0.0, 0.0, 0.5665], ["N", 0.1667, 0.3333, 0.5665], ["N", 0.3333, 0.6667, 0.5665], ["N", 0.3333, 0.1667, 0.5665], ["N", 0.5, 0.5, 0.5665], ["N", 0.6667, 0.8333, 0.5665], ["N", 0.5, 0.0, 0.5665], ["N", 0.6667, 0.3333, 0.5665], ["N", 0.8333, 0.6667, 0.5665], ["N", 0.8333, 0.1667, 0.5665], ["Ga", 0.0, 0.5, 0.5218], ["Ga", 0.1667, 0.8333, 0.5218], ["Ga", 0.0, 0.0, 0.5218], ["Ga", 0.1667, 0.3333, 0.5218], ["Ga", 0.3333, 0.6667, 0.5218], ["Ga", 0.3333, 0.1667, 0.5218], ["Ga", 0.5, 0.5, 0.5218], ["Ga", 0.6667, 0.8333, 0.5218], ["Ga", 0.5, 0.0, 0.5218], ["Ga", 0.6667, 0.3333, 0.5218], ["Ga", 0.8333, 0.6667, 0.5218], ["Ga", 0.8333, 0.1667, 0.5218], ["N", 0.1667, 0.6667, 0.5072], ["N", 0.3333, 1.0, 0.5072], ["N", 0.1667, 0.1667, 0.5072], ["N", 0.3333, 0.5, 0.5072], ["N", 0.5, 0.8333, 0.5072], ["N", 0.5, 0.3333, 0.5072], ["N", 0.6667, 0.6667, 0.5072], ["N", 0.8333, 1.0, 0.5072], ["N", 0.6667, 0.1667, 0.5072], ["N", 0.8333, 0.5, 0.5072], ["N", 0.0, 0.8333, 0.5072], ["N", 1.0, 0.3333, 0.5072], ["Ga", 0.1667, 0.6667, 0.4625], ["Ga", 0.3333, 1.0, 0.4625], ["Ga", 0.1667, 0.1667, 0.4625], ["Ga", 0.3333, 0.5, 0.4625], ["Ga", 0.5, 0.8333, 0.4625], ["Ga", 0.5, 0.3333, 0.4625], ["Ga", 0.6667, 0.6667, 0.4625], ["Ga", 0.8333, 1.0, 0.4625], ["Ga", 0.6667, 0.1667, 0.4625], ["Ga", 0.8333, 0.5, 0.4625], ["Ga", 0.0, 0.8333, 0.4625], ["Ga", 1.0, 0.3333, 0.4625], ["N", 0.0, 0.5, 0.4479], ["N", 0.1667, 0.8333, 0.4479], ["N", 0.0, 0.0, 0.4479], ["N", 0.1667, 0.3333, 0.4479], ["N", 0.3333, 0.6667, 0.4479], ["N", 0.3333, 0.1667, 0.4479], ["N", 0.5, 0.5, 0.4479], ["N", 0.6667, 0.8333, 0.4479], ["N", 0.5, 0.0, 0.4479], ["N", 0.6667, 0.3333, 0.4479], ["N", 0.8333, 0.6667, 0.4479], ["N", 0.8333, 0.1667, 0.4479], ["Ga", 0.0, 0.5, 0.4032], ["Ga", 0.1667, 0.8333, 0.4032], ["Ga", 0.0, 0.0, 0.4032], ["Ga", 0.1667, 0.3333, 0.4032], ["Ga", 0.3333, 0.6667, 0.4032], ["Ga", 0.3333, 0.1667, 0.4032], ["Ga", 0.5, 0.5, 0.4032], ["Ga", 0.6667, 0.8333, 0.4032], ["Ga", 0.5, 0.0, 0.4032], ["Ga", 0.6667, 0.3333, 0.4032], ["Ga", 0.8333, 0.6667, 0.4032], ["Ga", 0.8333, 0.1667, 0.4032], ["N", 0.1667, 0.6667, 0.3886], ["N", 0.3333, 1.0, 0.3886], ["N", 0.1667, 0.1667, 0.3886], ["N", 0.3333, 0.5, 0.3886], ["N", 0.5, 0.8333, 0.3886], ["N", 0.5, 0.3333, 0.3886], ["N", 0.6667, 0.6667, 0.3886], ["N", 0.8333, 1.0, 0.3886], ["N", 0.6667, 0.1667, 0.3886], ["N", 0.8333, 0.5, 0.3886], ["N", 0.0, 0.8333, 0.3886], ["N", 1.0, 0.3333, 0.3886], ["H", 0.3333, 1.0, 0.3654], ["H", 0.1667, 0.1667, 0.3654], ["H", 0.3333, 0.5, 0.3654], ["H", 0.5, 0.8333, 0.3654], ["H", 0.6667, 0.6667, 0.3654], ["H", 0.6667, 0.1667, 0.3654], ["H", 0.8333, 0.5, 0.3654], ["H", 0.0, 0.8333, 0.3654], ["H", 1.0, 0.3333, 0.3654], ["Ga", 0.0024, 0.5045, 0.001], ["Ga", 0.1691, 0.8365, 0.9995], ["Ga", 0.0032, 0.0053, 0.0002], ["Ga", 0.1688, 0.3373, 0.9981], ["Ga", 0.3409, 0.6668, 0.9989], ["Ga", 0.3368, 0.1706, 0.0004], ["Ga", 0.5022, 0.4991, 0.0025], ["Ga", 0.6708, 0.8383, 0.0013], ["Ga", 0.4991, 0.9997, 0.0003], ["Ga", 0.6664, 0.3316, 0.0018], ["Ga", 0.8324, 0.6668, 0.9985], ["Ga", 0.8353, 0.1679, 0.9995], ["N", 0.1735, 0.6705, 0.0135], ["N", 0.3339, 0.003, 0.0145], ["N", 0.1701, 0.1719, 0.0141], ["N", 0.3339, 0.4995, 0.0146], ["N", 0.5008, 0.8341, 0.0152], ["N", 0.5005, 0.3331, 0.0164], ["N", 0.6682, 0.6687, 0.0144], ["N", 0.8383, 0.0036, 0.0157], ["N", 0.6673, 0.1639, 0.0147], ["N", 0.8339, 0.5016, 0.0144], ["N", 1.0, 0.8348, 0.0133], ["N", 0.0033, 0.3373, 0.0143], ["Ga", 0.1683, 0.6675, 0.0587], ["Ga", 0.3335, 0.0005, 0.0592], ["Ga", 0.1672, 0.1679, 0.0589], ["Ga", 0.3326, 0.4997, 0.0592], ["Ga", 0.4998, 0.8332, 0.0593], ["Ga", 0.4997, 0.3328, 0.0602], ["Ga", 0.6674, 0.6673, 0.0593], ["Ga", 0.8343, 0.0009, 0.0596], ["Ga", 0.6669, 0.1657, 0.0592], ["Ga", 0.8335, 0.5005, 0.0592], ["Ga", 0.9998, 0.8335, 0.0586], ["Ga", 0.0007, 0.3335, 0.0589], ["N", 0.0, 0.5, 0.0739], ["N", 0.1667, 0.8333, 0.0739], ["N", 0.0, 0.0, 0.0739], ["N", 0.1667, 0.3333, 0.0739], ["N", 0.3333, 0.6667, 0.0739], ["N", 0.3333, 0.1667, 0.0739], ["N", 0.5, 0.5, 0.0739], ["N", 0.6667, 0.8333, 0.0739], ["N", 0.5, 0.0, 0.0739], ["N", 0.6667, 0.3333, 0.0739], ["N", 0.8333, 0.6667, 0.0739], ["N", 0.8333, 0.1667, 0.0739], ["Ga", 0.0, 0.5, 0.1185], ["Ga", 0.1667, 0.8333, 0.1185], ["Ga", 0.0, 0.0, 0.1185], ["Ga", 0.1667, 0.3333, 0.1185], ["Ga", 0.3333, 0.6667, 0.1185], ["Ga", 0.3333, 0.1667, 0.1185], ["Ga", 0.5, 0.5, 0.1185], ["Ga", 0.6667, 0.8333, 0.1185], ["Ga", 0.5, 0.0, 0.1185], ["Ga", 0.6667, 0.3333, 0.1185], ["Ga", 0.8333, 0.6667, 0.1185], ["Ga", 0.8333, 0.1667, 0.1185], ["N", 0.1667, 0.6667, 0.1332], ["N", 0.3333, 1.0, 0.1332], ["N", 0.1667, 0.1667, 0.1332], ["N", 0.3333, 0.5, 0.1332], ["N", 0.5, 0.8333, 0.1332], ["N", 0.5, 0.3333, 0.1332], ["N", 0.6667, 0.6667, 0.1332], ["N", 0.8333, 1.0, 0.1332], ["N", 0.6667, 0.1667, 0.1332], ["N", 0.8333, 0.5, 0.1332], ["N", 0.0, 0.8333, 0.1332], ["N", 1.0, 0.3333, 0.1332], ["Ga", 0.1667, 0.6667, 0.1778], ["Ga", 0.3333, 1.0, 0.1778], ["Ga", 0.1667, 0.1667, 0.1778], ["Ga", 0.3333, 0.5, 0.1778], ["Ga", 0.5, 0.8333, 0.1778], ["Ga", 0.5, 0.3333, 0.1778], ["Ga", 0.6667, 0.6667, 0.1778], ["Ga", 0.8333, 1.0, 0.1778], ["Ga", 0.6667, 0.1667, 0.1778], ["Ga", 0.8333, 0.5, 0.1778], ["Ga", 0.0, 0.8333, 0.1778], ["Ga", 1.0, 0.3333, 0.1778], ["N", 0.0, 0.5, 0.1924], ["N", 0.1667, 0.8333, 0.1924], ["N", 0.0, 0.0, 0.1924], ["N", 0.1667, 0.3333, 0.1924], ["N", 0.3333, 0.6667, 0.1924], ["N", 0.3333, 0.1667, 0.1924], ["N", 0.5, 0.5, 0.1924], ["N", 0.6667, 0.8333, 0.1924], ["N", 0.5, 0.0, 0.1924], ["N", 0.6667, 0.3333, 0.1924], ["N", 0.8333, 0.6667, 0.1924], ["N", 0.8333, 0.1667, 0.1924], ["Ga", 0.0, 0.5, 0.2371], ["Ga", 0.1667, 0.8333, 0.2371], ["Ga", 0.0, 0.0, 0.2371], ["Ga", 0.1667, 0.3333, 0.2371], ["Ga", 0.3333, 0.6667, 0.2371], ["Ga", 0.3333, 0.1667, 0.2371], ["Ga", 0.5, 0.5, 0.2371], ["Ga", 0.6667, 0.8333, 0.2371], ["Ga", 0.5, 0.0, 0.2371], ["Ga", 0.6667, 0.3333, 0.2371], ["Ga", 0.8333, 0.6667, 0.2371], ["Ga", 0.8333, 0.1667, 0.2371], ["N", 0.1667, 0.6667, 0.2517], ["N", 0.3333, 1.0, 0.2517], ["N", 0.1667, 0.1667, 0.2517], ["N", 0.3333, 0.5, 0.2517], ["N", 0.5, 0.8333, 0.2517], ["N", 0.5, 0.3333, 0.2517], ["N", 0.6667, 0.6667, 0.2517], ["N", 0.8333, 1.0, 0.2517], ["N", 0.6667, 0.1667, 0.2517], ["N", 0.8333, 0.5, 0.2517], ["N", 0.0, 0.8333, 0.2517], ["N", 1.0, 0.3333, 0.2517], ["H", 0.3333, 1.0, 0.275], ["H", 0.1667, 0.1667, 0.275], ["H", 0.3333, 0.5, 0.275], ["H", 0.5, 0.8333, 0.275], ["H", 0.6667, 0.6667, 0.275], ["H", 0.6667, 0.1667, 0.275], ["H", 0.8333, 0.5, 0.275], ["H", 0.0, 0.8333, 0.275], ["H", 1.0, 0.3333, 0.275], ["O", 0.0105, 0.5164, 0.9583], ["Ti", 0.516, 0.2958, 0.9312], ["O", 0.0334, 0.6566, 0.7269], ["N", 0.6811, 0.0355, 0.7401], ["N", 0.4955, 0.4853, 0.6831], ["O", 0.3525, 0.3054, 0.744], ["Ti", 0.5358, 0.6843, 0.8172], ["O", 0.8197, 0.6529, 0.9566], ["N", 0.0894, 0.5425, 0.9024], ["O", 0.4614, 0.7327, 0.9016], ["O", 0.7474, 0.8118, 0.7358], ["N", 0.6785, 0.876, 0.9592], ["Ti", 0.9551, 0.8339, 0.8752], ["Ti", 0.5683, 0.2948, 0.8344], ["Ti", 0.0826, 0.6755, 0.9283], ["N", 0.4856, 0.1275, 0.9111], ["O", 0.1834, 0.2435, 0.8464], ["O", 0.3655, 0.8437, 0.8467], ["Hf", 0.0292, 0.8437, 0.7135], ["Ti", 0.5331, 0.9498, 0.8246], ["O", 0.6697, 0.4368, 0.9098], ["Ti", 0.0278, 0.3536, 0.707], ["N", 0.6684, 0.9806, 0.9069], ["Ti", 0.2006, 0.0808, 0.8327], ["O", 0.8506, 0.5704, 0.7824], ["O", 0.5161, 0.2797, 0.7929], ["Ti", 0.8654, 0.5016, 0.7028], ["Ti", 0.7921, 0.6958, 0.7659], ["Hf", 0.8174, 0.9962, 0.7104], ["N", 0.6304, 0.5259, 0.7413], ["Ti", 0.3103, 0.9796, 0.9277], ["O", 0.6044, 0.6421, 0.9148], ["Ti", 0.1832, 0.8108, 0.8338], ["O", 0.8836, 0.13, 0.8499], ["O", 0.1654, 0.8373, 0.9572], ["O", 0.9658, 0.8286, 0.7568], ["O", 0.5591, 0.4651, 0.8406], ["O", 0.4113, 0.5849, 0.8495], ["O", 0.9994, 0.973, 0.8409], ["Ti", 0.4916, 0.4167, 0.7695], ["O", 0.1848, 0.8641, 0.6831], ["N", 0.9547, 0.681, 0.9004], ["N", 0.6697, 0.3554, 0.6857], ["N", 0.3791, 0.3581, 0.9062], ["Hf", 0.8302, 0.9614, 0.8201], ["O", 0.38, 0.2095, 0.8498], ["N", 0.4918, 0.1705, 0.7307], ["O", 0.8138, 0.1511, 0.6827], ["N", 0.8502, 0.355, 0.7337], ["O", 0.3916, 0.6938, 0.7406], ["Ti", 0.9589, 0.4983, 0.768], ["Hf", 0.2833, 0.6461, 0.8767], ["O", 0.1712, 0.3663, 0.7784], ["Ti", 0.4237, 0.5227, 0.9311], ["O", 0.1362, 0.3269, 0.6813], ["N", 0.7633, 0.7087, 0.8664], ["Ti", 0.8167, 0.257, 0.8308], ["Ti", 0.0518, 0.2653, 0.8676], ["O", 0.4912, 0.4641, 0.9604], ["O", 0.1792, 0.0313, 0.9115], ["O", 0.9735, 0.9725, 0.687], ["Ti", 0.843, 0.1758, 0.7662], ["Ti", 0.2772, 0.5637, 0.7712], ["O", 0.2663, 0.8126, 0.9081], ["Ti", 0.5179, 0.8488, 0.9389], ["O", 0.1512, 0.6103, 0.7844], ["Ti", 0.125, 0.2039, 0.7634], ["N", 0.9798, 0.1809, 0.7339], ["Ti", 0.6521, 0.1401, 0.8933], ["Hf", 0.6686, 0.1882, 0.7103], ["O", 0.3243, 0.1647, 0.9568], ["Ti", 0.6612, 0.8077, 0.8858], ["Ti", 0.8246, 0.0169, 0.9359], ["O", 0.4313, 0.5276, 0.7878], ["O", 0.4521, 0.9543, 0.9584], ["Ti", 0.7671, 0.6012, 0.8329], ["N", 0.8563, 0.1791, 0.9569], ["O", 0.9563, 0.0949, 0.7865], ["O", 0.2247, 0.1475, 0.7922], ["O", 0.2246, 0.4362, 0.881], ["N", 0.9807, 0.4676, 0.6801], ["N", 0.7339, 0.7324, 0.8038], ["N", 0.6355, 0.8598, 0.845], ["Ti", 0.1684, 0.1634, 0.9336], ["O", 0.3857, 0.6598, 0.9569], ["O", 0.6714, 0.8345, 0.6816], ["Ti", 0.3664, 0.3888, 0.8642], ["O", 0.5074, 0.0328, 0.6814], ["O", 0.8587, 0.8957, 0.9034], ["O", 0.3555, 0.1813, 0.6811], ["O", 0.9834, 0.3785, 0.8528], ["N", 0.8888, 0.3358, 0.7922], ["O", 0.9676, 0.7013, 0.8407], ["Ti", 0.4919, 0.8906, 0.7574], ["Ti", 0.2373, 0.6978, 0.7172], ["N", 0.7752, 0.4255, 0.842], ["N", 0.8442, 0.6711, 0.6875], ["O", 0.1767, 0.3491, 0.9543], ["O", 0.6193, 0.2966, 0.9619], ["O", 0.1746, 0.9275, 0.8607], ["N", 0.4714, 0.7807, 0.7951], ["O", 0.0175, 0.0442, 0.9575], ["O", 0.1361, 0.626, 0.8458], ["O", 0.3054, 0.6906, 0.6817], ["O", 0.2245, 0.9377, 0.8042], ["Hf", 0.6602, 0.6586, 0.7026], ["O", 0.1518, 0.5021, 0.7331], ["Ti", 0.7642, 0.6188, 0.9177], ["Ti", 0.4901, 0.338, 0.7048], ["Ti", 0.9629, 0.5366, 0.8669], ["N", 0.6154, 0.1449, 0.8485], ["O", 0.7297, 0.0682, 0.8033], ["O", 0.2026, 0.0224, 0.7325], ["Ti", 0.3554, 0.0241, 0.7043], ["Hf", 0.9933, 0.3503, 0.9325], ["N", 0.3393, 0.8887, 0.7363], ["Hf", 0.3489, 0.0795, 0.7681], ["O", 0.8242, 0.2887, 0.9022], ["O", 0.0304, 0.1978, 0.9077], ["O", 0.4787, 0.0128, 0.7875]]}, "structure_after_r2scan": {"lattice_angstrom": [[9.567, 5.524, 0.0], [-9.567, 5.524, 0.0], [0.0, 0.0, 43.816]], "sites_fractional": [["Ga", 0.9996, 0.4965, 0.6378], ["Ga", 0.1672, 0.8366, 0.6406], ["Ga", 0.0001, 0.9987, 0.6424], ["Ga", 0.165, 0.3319, 0.6391], ["Ga", 0.3296, 0.67, 0.6412], ["Ga", 0.3353, 0.1687, 0.6385], ["Ga", 0.4978, 0.498, 0.6411], ["Ga", 0.6655, 0.8319, 0.6398], ["Ga", 0.5042, 0.0032, 0.6387], ["Ga", 0.6683, 0.339, 0.6421], ["Ga", 0.8377, 0.6672, 0.6418], ["Ga", 0.8341, 0.169, 0.6395], ["N", 0.1646, 0.6693, 0.6255], ["N", 0.3352, 0.0003, 0.6254], ["N", 0.1657, 0.1639, 0.6261], ["N", 0.3322, 0.5033, 0.6268], ["N", 0.4999, 0.8337, 0.6261], ["N", 0.5013, 0.3345, 0.6249], ["N", 0.6681, 0.6662, 0.6263], ["N", 0.834, 0.0003, 0.6265], ["N", 0.6691, 0.1717, 0.6257], ["N", 0.8333, 0.5015, 0.6251], ["N", 0.0009, 0.8351, 0.6261], ["N", 0.9994, 0.3297, 0.6236], ["Ga", 0.1664, 0.6674, 0.5811], ["Ga", 0.3333, 0.9998, 0.5809], ["Ga", 0.1659, 0.1657, 0.5813], ["Ga", 0.3336, 0.5008, 0.5816], ["Ga", 0.4999, 0.8331, 0.5812], ["Ga", 0.501, 0.334, 0.581], ["Ga", 0.6673, 0.6662, 0.5817], ["Ga", 0.834, 0.0002, 0.5816], ["Ga", 0.6675, 0.1684, 0.5812], ["Ga", 0.8326, 0.5003, 0.5812], ["Ga", 0.9997, 0.8333, 0.5816], ["Ga", 0.9997, 0.3326, 0.5801], ["N", 0.0, 0.5, 0.5665], ["N", 0.1667, 0.8333, 0.5665], ["N", 0.0, 0.0, 0.5665], ["N", 0.1667, 0.3333, 0.5665], ["N", 0.3333, 0.6667, 0.5665], ["N", 0.3333, 0.1667, 0.5665], ["N", 0.5, 0.5, 0.5665], ["N", 0.6667, 0.8333, 0.5665], ["N", 0.5, 0.0, 0.5665], ["N", 0.6667, 0.3333, 0.5665], ["N", 0.8333, 0.6667, 0.5665], ["N", 0.8333, 0.1667, 0.5665], ["Ga", 0.0, 0.5, 0.5218], ["Ga", 0.1667, 0.8333, 0.5218], ["Ga", 0.0, 0.0, 0.5218], ["Ga", 0.1667, 0.3333, 0.5218], ["Ga", 0.3333, 0.6667, 0.5218], ["Ga", 0.3333, 0.1667, 0.5218], ["Ga", 0.5, 0.5, 0.5218], ["Ga", 0.6667, 0.8333, 0.5218], ["Ga", 0.5, 0.0, 0.5218], ["Ga", 0.6667, 0.3333, 0.5218], ["Ga", 0.8333, 0.6667, 0.5218], ["Ga", 0.8333, 0.1667, 0.5218], ["N", 0.1667, 0.6667, 0.5072], ["N", 0.3333, 1.0, 0.5072], ["N", 0.1667, 0.1667, 0.5072], ["N", 0.3333, 0.5, 0.5072], ["N", 0.5, 0.8333, 0.5072], ["N", 0.5, 0.3333, 0.5072], ["N", 0.6667, 0.6667, 0.5072], ["N", 0.8333, 1.0, 0.5072], ["N", 0.6667, 0.1667, 0.5072], ["N", 0.8333, 0.5, 0.5072], ["N", 0.0, 0.8333, 0.5072], ["N", 1.0, 0.3333, 0.5072], ["Ga", 0.1667, 0.6667, 0.4625], ["Ga", 0.3333, 1.0, 0.4625], ["Ga", 0.1667, 0.1667, 0.4625], ["Ga", 0.3333, 0.5, 0.4625], ["Ga", 0.5, 0.8333, 0.4625], ["Ga", 0.5, 0.3333, 0.4625], ["Ga", 0.6667, 0.6667, 0.4625], ["Ga", 0.8333, 1.0, 0.4625], ["Ga", 0.6667, 0.1667, 0.4625], ["Ga", 0.8333, 0.5, 0.4625], ["Ga", 0.0, 0.8333, 0.4625], ["Ga", 1.0, 0.3333, 0.4625], ["N", 0.0, 0.5, 0.4479], ["N", 0.1667, 0.8333, 0.4479], ["N", 0.0, 0.0, 0.4479], ["N", 0.1667, 0.3333, 0.4479], ["N", 0.3333, 0.6667, 0.4479], ["N", 0.3333, 0.1667, 0.4479], ["N", 0.5, 0.5, 0.4479], ["N", 0.6667, 0.8333, 0.4479], ["N", 0.5, 0.0, 0.4479], ["N", 0.6667, 0.3333, 0.4479], ["N", 0.8333, 0.6667, 0.4479], ["N", 0.8333, 0.1667, 0.4479], ["Ga", 0.0, 0.5, 0.4032], ["Ga", 0.1667, 0.8333, 0.4032], ["Ga", 0.0, 0.0, 0.4032], ["Ga", 0.1667, 0.3333, 0.4032], ["Ga", 0.3333, 0.6667, 0.4032], ["Ga", 0.3333, 0.1667, 0.4032], ["Ga", 0.5, 0.5, 0.4032], ["Ga", 0.6667, 0.8333, 0.4032], ["Ga", 0.5, 0.0, 0.4032], ["Ga", 0.6667, 0.3333, 0.4032], ["Ga", 0.8333, 0.6667, 0.4032], ["Ga", 0.8333, 0.1667, 0.4032], ["N", 0.1667, 0.6667, 0.3886], ["N", 0.3333, 1.0, 0.3886], ["N", 0.1667, 0.1667, 0.3886], ["N", 0.3333, 0.5, 0.3886], ["N", 0.5, 0.8333, 0.3886], ["N", 0.5, 0.3333, 0.3886], ["N", 0.6667, 0.6667, 0.3886], ["N", 0.8333, 1.0, 0.3886], ["N", 0.6667, 0.1667, 0.3886], ["N", 0.8333, 0.5, 0.3886], ["N", 0.0, 0.8333, 0.3886], ["N", 1.0, 0.3333, 0.3886], ["H", 0.3333, 1.0, 0.3654], ["H", 0.1667, 0.1667, 0.3654], ["H", 0.3333, 0.5, 0.3654], ["H", 0.5, 0.8333, 0.3654], ["H", 0.6667, 0.6667, 0.3654], ["H", 0.6667, 0.1667, 0.3654], ["H", 0.8333, 0.5, 0.3654], ["H", 0.0, 0.8333, 0.3654], ["H", 1.0, 0.3333, 0.3654], ["Ga", 0.0017, 0.5027, 0.001], ["Ga", 0.1681, 0.8345, 0.9992], ["Ga", 0.9991, 0.0009, 0.0012], ["Ga", 0.1668, 0.3342, 0.9989], ["Ga", 0.3392, 0.6643, 0.9987], ["Ga", 0.3349, 0.1691, 0.0001], ["Ga", 0.5007, 0.4971, 0.0018], ["Ga", 0.6679, 0.8364, 0.0009], ["Ga", 0.4969, 0.998, 0.9999], ["Ga", 0.6642, 0.3295, 0.0018], ["Ga", 0.8316, 0.6639, 0.9994], ["Ga", 0.8336, 0.1664, 0.9994], ["N", 0.1724, 0.6689, 0.0136], ["N", 0.3323, 0.0018, 0.0144], ["N", 0.1675, 0.1682, 0.0143], ["N", 0.3331, 0.4975, 0.0146], ["N", 0.4988, 0.8325, 0.0151], ["N", 0.4985, 0.3315, 0.0163], ["N", 0.667, 0.6672, 0.0143], ["N", 0.8351, 0.0013, 0.0157], ["N", 0.6653, 0.1619, 0.0148], ["N", 0.8328, 0.4983, 0.0147], ["N", 0.9993, 0.8322, 0.0137], ["N", 0.0017, 0.3355, 0.0145], ["Ga", 0.1683, 0.6673, 0.0586], ["Ga", 0.3334, 0.0005, 0.059], ["Ga", 0.1671, 0.1675, 0.059], ["Ga", 0.3327, 0.4997, 0.0591], ["Ga", 0.4995, 0.8331, 0.0592], ["Ga", 0.4993, 0.3327, 0.06], ["Ga", 0.667, 0.6671, 0.0591], ["Ga", 0.8335, 0.0005, 0.0596], ["Ga", 0.6665, 0.1653, 0.0591], ["Ga", 0.8333, 0.4998, 0.0593], ["Ga", 0.9999, 0.8331, 0.0588], ["Ga", 0.0003, 0.3333, 0.0589], ["N", 0.0, 0.5, 0.0739], ["N", 0.1667, 0.8333, 0.0739], ["N", 0.0, 0.0, 0.0739], ["N", 0.1667, 0.3333, 0.0739], ["N", 0.3333, 0.6667, 0.0739], ["N", 0.3333, 0.1667, 0.0739], ["N", 0.5, 0.5, 0.0739], ["N", 0.6667, 0.8333, 0.0739], ["N", 0.5, 0.0, 0.0739], ["N", 0.6667, 0.3333, 0.0739], ["N", 0.8333, 0.6667, 0.0739], ["N", 0.8333, 0.1667, 0.0739], ["Ga", 0.0, 0.5, 0.1185], ["Ga", 0.1667, 0.8333, 0.1185], ["Ga", 0.0, 0.0, 0.1185], ["Ga", 0.1667, 0.3333, 0.1185], ["Ga", 0.3333, 0.6667, 0.1185], ["Ga", 0.3333, 0.1667, 0.1185], ["Ga", 0.5, 0.5, 0.1185], ["Ga", 0.6667, 0.8333, 0.1185], ["Ga", 0.5, 0.0, 0.1185], ["Ga", 0.6667, 0.3333, 0.1185], ["Ga", 0.8333, 0.6667, 0.1185], ["Ga", 0.8333, 0.1667, 0.1185], ["N", 0.1667, 0.6667, 0.1332], ["N", 0.3333, 1.0, 0.1332], ["N", 0.1667, 0.1667, 0.1332], ["N", 0.3333, 0.5, 0.1332], ["N", 0.5, 0.8333, 0.1332], ["N", 0.5, 0.3333, 0.1332], ["N", 0.6667, 0.6667, 0.1332], ["N", 0.8333, 1.0, 0.1332], ["N", 0.6667, 0.1667, 0.1332], ["N", 0.8333, 0.5, 0.1332], ["N", 0.0, 0.8333, 0.1332], ["N", 1.0, 0.3333, 0.1332], ["Ga", 0.1667, 0.6667, 0.1778], ["Ga", 0.3333, 1.0, 0.1778], ["Ga", 0.1667, 0.1667, 0.1778], ["Ga", 0.3333, 0.5, 0.1778], ["Ga", 0.5, 0.8333, 0.1778], ["Ga", 0.5, 0.3333, 0.1778], ["Ga", 0.6667, 0.6667, 0.1778], ["Ga", 0.8333, 1.0, 0.1778], ["Ga", 0.6667, 0.1667, 0.1778], ["Ga", 0.8333, 0.5, 0.1778], ["Ga", 0.0, 0.8333, 0.1778], ["Ga", 1.0, 0.3333, 0.1778], ["N", 0.0, 0.5, 0.1924], ["N", 0.1667, 0.8333, 0.1924], ["N", 0.0, 0.0, 0.1924], ["N", 0.1667, 0.3333, 0.1924], ["N", 0.3333, 0.6667, 0.1924], ["N", 0.3333, 0.1667, 0.1924], ["N", 0.5, 0.5, 0.1924], ["N", 0.6667, 0.8333, 0.1924], ["N", 0.5, 0.0, 0.1924], ["N", 0.6667, 0.3333, 0.1924], ["N", 0.8333, 0.6667, 0.1924], ["N", 0.8333, 0.1667, 0.1924], ["Ga", 0.0, 0.5, 0.2371], ["Ga", 0.1667, 0.8333, 0.2371], ["Ga", 0.0, 0.0, 0.2371], ["Ga", 0.1667, 0.3333, 0.2371], ["Ga", 0.3333, 0.6667, 0.2371], ["Ga", 0.3333, 0.1667, 0.2371], ["Ga", 0.5, 0.5, 0.2371], ["Ga", 0.6667, 0.8333, 0.2371], ["Ga", 0.5, 0.0, 0.2371], ["Ga", 0.6667, 0.3333, 0.2371], ["Ga", 0.8333, 0.6667, 0.2371], ["Ga", 0.8333, 0.1667, 0.2371], ["N", 0.1667, 0.6667, 0.2517], ["N", 0.3333, 1.0, 0.2517], ["N", 0.1667, 0.1667, 0.2517], ["N", 0.3333, 0.5, 0.2517], ["N", 0.5, 0.8333, 0.2517], ["N", 0.5, 0.3333, 0.2517], ["N", 0.6667, 0.6667, 0.2517], ["N", 0.8333, 1.0, 0.2517], ["N", 0.6667, 0.1667, 0.2517], ["N", 0.8333, 0.5, 0.2517], ["N", 0.0, 0.8333, 0.2517], ["N", 1.0, 0.3333, 0.2517], ["H", 0.3333, 1.0, 0.275], ["H", 0.1667, 0.1667, 0.275], ["H", 0.3333, 0.5, 0.275], ["H", 0.5, 0.8333, 0.275], ["H", 0.6667, 0.6667, 0.275], ["H", 0.6667, 0.1667, 0.275], ["H", 0.8333, 0.5, 0.275], ["H", 0.0, 0.8333, 0.275], ["H", 1.0, 0.3333, 0.275], ["O", 0.0155, 0.5129, 0.9583], ["Ti", 0.5156, 0.2977, 0.9312], ["O", 0.0432, 0.6576, 0.7221], ["N", 0.6829, 0.0241, 0.7408], ["N", 0.5032, 0.4842, 0.6838], ["O", 0.3817, 0.3141, 0.7424], ["Ti", 0.5456, 0.6782, 0.8158], ["O", 0.8234, 0.642, 0.9579], ["N", 0.0946, 0.5365, 0.9018], ["O", 0.4638, 0.712, 0.9029], ["O", 0.8104, 0.824, 0.7323], ["N", 0.6709, 0.8704, 0.9587], ["Ti", 0.9633, 0.8376, 0.8764], ["Ti", 0.5765, 0.2943, 0.8332], ["Ti", 0.0934, 0.6731, 0.9282], ["N", 0.4799, 0.1278, 0.9108], ["O", 0.1905, 0.2382, 0.8471], ["O", 0.3725, 0.8364, 0.8469], ["Hf", 0.0231, 0.8419, 0.7152], ["Ti", 0.5421, 0.94, 0.825], ["O", 0.6767, 0.4278, 0.9103], ["Ti", 0.0265, 0.338, 0.7054], ["N", 0.6565, 0.9749, 0.9074], ["Ti", 0.2125, 0.0808, 0.8334], ["O", 0.8301, 0.5508, 0.7886], ["O", 0.5237, 0.2744, 0.7919], ["Ti", 0.8748, 0.5006, 0.702], ["Ti", 0.8074, 0.6944, 0.7678], ["Hf", 0.8222, 0.9918, 0.7083], ["N", 0.6496, 0.5398, 0.7434], ["Ti", 0.3086, 0.9782, 0.9267], ["O", 0.6285, 0.6467, 0.9158], ["Ti", 0.191, 0.8116, 0.8355], ["O", 0.8923, 0.1235, 0.851], ["O", 0.1666, 0.8334, 0.9571], ["O", 0.9884, 0.7946, 0.7605], ["O", 0.573, 0.4704, 0.8352], ["O", 0.4178, 0.5807, 0.8484], ["O", 0.012, 0.9703, 0.8414], ["Ti", 0.5052, 0.422, 0.7702], ["O", 0.18, 0.8808, 0.6829], ["N", 0.9658, 0.6836, 0.9015], ["N", 0.6739, 0.3504, 0.6861], ["N", 0.4048, 0.3787, 0.9038], ["Hf", 0.8357, 0.9489, 0.8222], ["O", 0.3951, 0.2159, 0.8494], ["N", 0.49, 0.1602, 0.7296], ["O", 0.8178, 0.152, 0.6829], ["N", 0.8524, 0.3585, 0.7343], ["O", 0.3824, 0.6955, 0.7433], ["Ti", 0.9334, 0.4711, 0.7715], ["Hf", 0.2916, 0.6428, 0.8756], ["O", 0.1723, 0.3362, 0.7728], ["Ti", 0.4422, 0.5356, 0.9289], ["O", 0.1315, 0.3084, 0.6799], ["N", 0.7764, 0.7145, 0.8661], ["Ti", 0.8194, 0.2395, 0.8332], ["Ti", 0.0613, 0.2642, 0.868], ["O", 0.4915, 0.4653, 0.9601], ["O", 0.1687, 0.0216, 0.9124], ["O", 0.976, 0.9744, 0.6849], ["Ti", 0.8408, 0.1513, 0.7673], ["Ti", 0.2545, 0.5219, 0.7665], ["O", 0.2772, 0.809, 0.9087], ["Ti", 0.5104, 0.8447, 0.9383], ["O", 0.1285, 0.5666, 0.7813], ["Ti", 0.112, 0.157, 0.7603], ["N", 0.9737, 0.169, 0.7338], ["Ti", 0.649, 0.1377, 0.894], ["Hf", 0.6732, 0.1888, 0.7113], ["O", 0.3178, 0.164, 0.9566], ["Ti", 0.6721, 0.7998, 0.8862], ["Ti", 0.8132, 0.0131, 0.9354], ["O", 0.431, 0.5287, 0.7856], ["O", 0.4505, 0.9541, 0.9584], ["Ti", 0.7809, 0.5946, 0.8322], ["N", 0.8508, 0.1757, 0.9569], ["O", 0.9496, 0.0614, 0.7848], ["O", 0.2375, 0.15, 0.7933], ["O", 0.2301, 0.4332, 0.8799], ["N", 0.9799, 0.4541, 0.6793], ["N", 0.7435, 0.7357, 0.8041], ["N", 0.6369, 0.8498, 0.8463], ["Ti", 0.1506, 0.1474, 0.936], ["O", 0.3816, 0.6569, 0.9569], ["O", 0.6682, 0.8243, 0.6826], ["Ti", 0.3748, 0.3915, 0.8625], ["O", 0.5138, 0.0259, 0.6814], ["O", 0.863, 0.9074, 0.9024], ["O", 0.3573, 0.1757, 0.6809], ["O", 0.9916, 0.3736, 0.8518], ["N", 0.8754, 0.3099, 0.793], ["O", 0.9799, 0.703, 0.8422], ["Ti", 0.4907, 0.8894, 0.7583], ["Ti", 0.2371, 0.6954, 0.718], ["N", 0.7846, 0.427, 0.8447], ["N", 0.8486, 0.6654, 0.686], ["O", 0.1633, 0.3312, 0.9558], ["O", 0.614, 0.2914, 0.9623], ["O", 0.1935, 0.9331, 0.8623], ["N", 0.5062, 0.7973, 0.7944], ["O", 0.0017, 0.0271, 0.9584], ["O", 0.1441, 0.6222, 0.845], ["O", 0.3084, 0.7054, 0.6815], ["O", 0.2313, 0.936, 0.8053], ["Hf", 0.6708, 0.6535, 0.7031], ["O", 0.166, 0.4903, 0.7274], ["Ti", 0.7764, 0.6085, 0.919], ["Ti", 0.4868, 0.3276, 0.704], ["Ti", 0.9738, 0.5329, 0.8669], ["N", 0.6232, 0.1446, 0.8486], ["O", 0.7373, 0.0572, 0.8058], ["O", 0.1732, 0.0404, 0.7378], ["Ti", 0.3633, 0.0141, 0.7021], ["Hf", 0.9948, 0.3456, 0.933], ["N", 0.3234, 0.889, 0.7366], ["Hf", 0.3508, 0.0754, 0.7681], ["O", 0.8262, 0.279, 0.9015], ["O", 0.0357, 0.1971, 0.9083], ["O", 0.481, 0.0096, 0.7874]]}, "definitions": "The barrier for holes is the channel's valence edge less the insulator's, and that for electrons is the insulator's conduction edge less the channel's. By our own rule, the glass's valence edge passes over one filled level for every 20 anions, which in oxides usually puts it 0.2 to 0.7 eV under the highest, and with nitrogen can put it further. Its conduction edge passes over up to as many empty levels that are spread over fewer than ten atoms.", "run_times": ["r²SCAN and HSE06 on the channel's crystal (4 atoms): 11 s on 16 vCPUs (Intel Xeon).", "melt, quench and vibrations of the glass with PET-MAD, 6 runs (107 atoms): 1,884 to 1,922 s each on 4 vCPUs (AMD EPYC).", "r²SCAN relaxation of the glass in the DFT code, with no result: 953 s on 16 vCPUs (Intel Xeon).", "r²SCAN relaxation of the glass in the DFT code, 5 runs (107 atoms): 453 to 634 s each on 16 vCPUs (Intel Xeon).", "levels of the glass in the DFT code, once with HSE06 and twice with dielectric-dependent PBE0, 5 runs (107 atoms): 403 to 906 s each on 16 vCPUs (AMD EPYC, Intel Xeon).", "melt and quench of the insulator on the channel with PET-MAD, 10 runs (288 atoms): 528 to 2,884 s each on 16 vCPUs (AMD EPYC, Intel Xeon).", "r²SCAN relaxation of the stack in the DFT code, 10 runs (378 atoms): 586 to 856 s each on 16 vCPUs (Intel Xeon)."]}